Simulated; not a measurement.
{"conductor": "Au (fcc)", "boundary": "Σ19 (331)[1-10] symmetric tilt boundary", "disorientation_deg": 26.5, "series": ["The resistance of grain boundaries in Au (fcc): symmetric tilt about [1-10]", "The resistance of the Σ19 (331)[1-10] symmetric tilt boundary in cubic conductors"], "method": "Landauer transmission at zero bias between two semi-infinite perfect crystals, from plane-wave PAW DFT in our DFT code, in r²SCAN, PBEsol, LAK (the meta-GGA of Lebeda, Aschebrock and Kümmel) and PBEsol+SOC (with spin–orbit coupling), all on one structure. The junction's potential comes from a slab of 51 atoms, with about 15 Å or more of each crystal, k-points that span 38 Å or more, a Gaussian smearing of 0.1 eV and no search for lower electronic states. Each crystal's potential comes from a bulk run of its own. The plane waves fade out smoothly around 420 eV in r²SCAN, 330 eV in PBEsol, 570 eV in LAK and 330 eV in PBEsol+SOC. The conductance per area, G, is averaged over the electrons' energies at 300 K, with the atoms at rest, and is summed over 1,211 inequivalent k-points in r²SCAN, which the program refined. With G₁ and G₂ the perfect crystals' ballistic conductances, the specific resistance is 1/G − (1/G₁ + 1/G₂)/2, a formula that takes the arriving electrons' directions to be randomised. 1 fΩ m² is 10⁻¹⁵ Ω m². In r²SCAN, PBEsol, LAK and PBEsol+SOC we left out the program's second self-consistent run, at 300 K and on refined k-points.", "structure_found_by": "The clean boundary is flat, ordered and at 0 K. 1,962 trials on interatomic potentials, ranked by the learned potential PET-MAD, proposed its forms. r²SCAN relaxed the best in a periodic bicrystal, whose boundaries are about 13 Å apart, and this is the lowest that ended soundly, or the simplest that ties with it. It was then set between two perfect crystals at r²SCAN's lattice, which were held at the offset of that bicrystal's grains, and r²SCAN relaxed the 18 Å between them again, in a slab with about 7 Å or more of each.", "tests": "On 15 ordered grain boundaries in 11 conductors, 25 Å of each crystal in the slab changed the resistance by at most 0.5%. Relaxing a region about 10 Å thicker around each of those boundaries changed its resistance by at most 2%. As a second code, SIESTA with TBtrans repeated 200 of our smaller ordered boundaries in PBEsol, on the same structures and by the same formula. Of those, 95 had a guest, and 183 were drawn at random. It gave no result on 2 more. Our DFT code's whole resistance differed from SIESTA's by a median 1.3%, and by at most 20%.", "lab_check": "This method missed its lab check. As a share of what measured polycrystals show for each boundary crossed, which is itself uncertain by up to twofold, the median resistance of clean coincidence boundaries was about 90% in Al, 20% in Cu and 20% in Ni. Against less certain measurements it was about 50% in Au and 80% in Mo. Aluminium's coherent twin resisted 9 times as much as in its one measurement, in each of two programs. Earlier studies by this method missed too, as real boundaries in bulk metals resisted more than the calculated ones.", "results": {"r²SCAN": {"specific_resistance_fOhm_m2": 0.31, "conductance_per_fOhm_m2": 0.6971, "perfect_crystal's_ballistic_conductance_per_fOhm_m2": 0.889, "percent_of_channels_reflected": 21.6, "program's_estimate_of_the_k_sum's_error_in_the_conductance_percent": 0.2}, "PBEsol": {"specific_resistance_fOhm_m2": 0.336, "conductance_per_fOhm_m2": 0.6832, "perfect_crystal's_ballistic_conductance_per_fOhm_m2": 0.886, "percent_of_channels_reflected": 22.9, "program's_estimate_of_the_k_sum's_error_in_the_conductance_percent": 0.2}, "LAK": {"specific_resistance_fOhm_m2": 0.288, "conductance_per_fOhm_m2": 0.7089, "perfect_crystal's_ballistic_conductance_per_fOhm_m2": 0.891, "percent_of_channels_reflected": 20.4, "program's_estimate_of_the_k_sum's_error_in_the_conductance_percent": 0.2}, "PBEsol+SOC": {"specific_resistance_fOhm_m2": 0.369, "conductance_per_fOhm_m2": 0.6669, "perfect_crystal's_ballistic_conductance_per_fOhm_m2": 0.884, "percent_of_channels_reflected": 24.6, "program's_estimate_of_the_k_sum's_error_in_the_conductance_percent": 0.3}}, "range_across_methods_as_percent_of_their_mean": 24.7, "resistivity_that_one_such_boundary_across_a_line_every_10_nm_would_add_uOhm_cm": {"r²SCAN": 3.1, "PBEsol": 3.36, "LAK": 2.88, "PBEsol+SOC": 3.69}, "copper_calculated_likewise": {"boundary": "Σ19 (331)[1-10] symmetric tilt boundary", "specific_resistance_fOhm_m2": {"r²SCAN": 0.256, "PBEsol": 0.253, "LAK": 0.265}, "this_boundary's_over_that": {"r²SCAN": 1.2, "PBEsol": 1.3, "LAK": 1.1}}, "the_boundary": {"about": "In r²SCAN, for the clean boundary in the periodic bicrystal. A bond joins atoms within 3.52 Å. An atom is disturbed if its neighbours lie, as a root mean square, over a tenth of the shortest bond from their places in either grain.", "lattice_constants_A": [4.124, 4.124, 4.124], "energy_J_m2": 0.322, "excess_volume_A3_per_A2": 0.35, "repeat's_area_A2": 18.5, "the_boundary's_plane_is": "no mirror or glide plane", "disturbed_atoms_per_nm2": 32.4, "net_bonds_missing_per_nm2": 27.0, "shortest_distances_A": {"bicrystal": {"Au–Au": 2.75}, "bulk": {"Au–Au": 2.92}}}, "its_electrons": {"method": "r²SCAN", "percent_reflected_at_0.15_eV_below_the_Fermi_level_at_it_and_0.15_eV_above": [21, 22, 22], "least_and_most_Bader_charge_e": {"between_the_crystals": {"Au": [-0.02, 0.01]}, "in_the_lower_crystal": {"Au": 0.0}}}, "structure": {"repeat_in_the_plane_A": [[2.9164, 0.0, 0.0], [-1.4582, 6.3563, 0.0]], "lower_crystal": {"fills_the_heights_below_A": 3.936, "vectors_A": [[-2.9164, 0.0, 0.0], [-1.4582, -6.3563, 0.0], [1.4582, 2.3418, 0.9462]], "atoms_A": [["Au", 0.729, 4.368, 6.302]]}, "atoms_between_A": [["Au", -0.729, 6.045, 4.407], ["Au", 2.187, 2.034, 5.354], ["Au", 0.729, 4.379, 6.305], ["Au", 0.729, 0.37, 7.248], ["Au", 2.187, 2.695, 8.189], ["Au", 0.729, 5.081, 9.131], ["Au", 0.729, 1.041, 10.172], ["Au", -0.729, 3.346, 10.967], ["Au", 0.729, 5.711, 11.967], ["Au", 0.729, 3.254, 13.379], ["Au", 2.187, 0.957, 14.196], ["Au", -0.729, 5.041, 15.111], ["Au", 0.729, 2.686, 16.146], ["Au", 2.187, 0.327, 17.055], ["Au", -0.729, 4.36, 18.009], ["Au", 0.729, 2.004, 18.951], ["Au", 0.729, 6.016, 19.905], ["Au", -0.729, 3.669, 20.848], ["Au", 0.729, 1.327, 21.791]], "upper_crystal": {"fills_the_heights_above_A": 22.267, "vectors_A": [[2.9164, 0.0, 0.0], [1.4582, 6.3563, 0.0], [-1.4582, -2.3418, 0.9462]], "atoms_A": [["Au", 0.729, 1.988, 18.955]]}}, "run_times": ["r²SCAN relaxation between two leads, in our DFT code (33 atoms): 72 s on 16 vCPUs (Intel Xeon 6975P-C).", "r²SCAN transmission in our DFT code (51 atoms): 967 s on 16 vCPUs (Intel Xeon).", "PBEsol transmission in our DFT code (51 atoms): 495 s on 16 vCPUs (AMD EPYC).", "LAK transmission in our DFT code (51 atoms): 530 s on 16 vCPUs (AMD EPYC).", "PBEsol+SOC transmission in our DFT code (51 atoms): 158 s on one H100."]}